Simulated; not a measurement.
{"formula": "Ba2ZrF8", "space_group": "Pnma", "property": "Bader charges", "method": {"name": "r²SCAN, with Bader's analysis of the density", "program": "our DFT code", "known_error": "In our tests on over 100 crystals, our DFT code's and VASP's mean charges of an element differed by 0.01 e in the median, and by about 0.3 e at most, in perchlorates, where our DFT code's match a calculation with all the electrons."}, "notes": ["A Bader charge is not an oxidation state: in a salt it's usually smaller, and in an alloy it also counts how the atoms share the space.", "Our own script averages the atoms' charges, and gives any maximum of the density on a bond between two like atoms of a non-metal or metalloid to those atoms.", "The remaining notes are on the crystal's structure and ground state.", "The gap of a halide in r²SCAN is typically 25 to 35% too narrow, by our tests."], "structure": {"cell": {"a": 9.696, "b": 5.609, "c": 11.921}, "sites": [["Ba", "4c", 0.0547, 0.25, 0.1604], ["Ba", "4c", 0.1389, 0.25, 0.5585], ["Zr", "4c", 0.2574, 0.25, 0.8586], ["F", "4c", 0.3524, 0.25, 0.0254], ["F", "4c", 0.3649, 0.25, 0.692], ["F", "8d", 0.0923, 0.0115, 0.363], ["F", "8d", 0.1428, 0.0153, 0.9621], ["F", "8d", 0.1575, 0.0103, 0.7539]], "relaxed_in": "r²SCAN", "starting_structure": "a calculated one from the Materials Project"}, "values": {"mean_charges_e": {"Ba": 1.76, "Zr": 2.86, "F": -0.8}, "mean_basin_volumes_Å3": {"Ba": 22.8, "Zr": 9.2, "F": 13.4}}, "ground_state": {"method": "r²SCAN", "program": "our DFT code", "energy_above_hull_meV_per_atom": 0, "magnetic_order": "none"}, "run_times": {"this_property": ["Our DFT code, r²SCAN single point with Bader charges (44 atoms, 60 k-points): 16 s on 16 vCPUs (AMD EPYC)."]}}